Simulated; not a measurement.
{"formula": "BaTi(BO3)2", "space_group": "R-3", "property": "band gap", "method": {"name": "HSE06, without phonons or spin–orbit coupling, but for the values that name the coupling", "program": "dft", "known_error": "In our tests on 35 oxides of early transition metals to which it gave over 4 eV, HSE06's gap was always wider than the measured one, mostly an edge of absorption, by 1.0 eV on average."}, "notes": ["Coordinates of k are in the reciprocal axes of the conventional cell."], "structure": {"cell": {"a": 5.038, "c": 16.428}, "sites": [["Ba", "3a", 0, 0, 0], ["Ti", "3b", 0, 0, 0.5], ["B", "6c", 0, 0, 0.2338], ["O", "18f", 0.0239, 0.4667, 0.9034]], "relaxed_in": "r²SCAN", "starting_structure": "a measured one from the Crystallography Open Database"}, "values": {"band_gap_eV": 4.24, "gap_type": "direct", "valence_top_at": "zone-boundary point k = (0, 0, 1.5)", "conduction_bottom_at": "zone-boundary point k = (0, 0, 1.5)", "least_direct_gap_eV": 4.24, "band_gap_with_spin_orbit_eV": 4.24}, "ground_state": {"method": "r²SCAN", "program": "dft", "energy_above_hull_meV_per_atom": 0, "band_gap_eV": 2.91, "magnetic_order": "none"}, "notes_on_the_results": {"notes": ["The conduction bands are as low at Γ, to within 0.01 eV.", "Spin–orbit coupling doesn't change the gap in r²SCAN on this structure, and so is taken not to change HSE06's."]}, "run_times": {"this_property": ["HSE06 single point with band energies (10 atoms, 81 k-points, bands at 1 k-point): 2.8 min on 16 vCPUs (AMD EPYC).", "r²SCAN+SOC single point with band energies (10 atoms, 81 k-points, with a search for the band edges): 18 s on 16 vCPUs (AMD EPYC).", "Together these used 50 vCPU-minutes.", "Of these, the runs added for a study of the band edges with spin–orbit coupling used 4.8 vCPU-minutes."]}}